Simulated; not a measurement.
{"formula": "Ca3Ag3Au", "space_group": "R-3", "property": "Bader charges", "method": {"name": "r²SCAN, with Bader's analysis of the density", "program": "our DFT code", "known_error": "In our tests on over 100 crystals, our DFT code's and VASP's mean charges of an element differed by 0.01 e in the median, and by about 0.3 e at most, in perchlorates, where our DFT code's match a calculation with all the electrons."}, "notes": ["Sites are numbered by element in the order of the structure's list, and are given only where an element's atoms differ by 0.05 e or more.", "A Bader charge is not an oxidation state: in a salt it's usually smaller, and in an alloy it also counts how the atoms share the space.", "Our own script averages the atoms' charges, and gives any maximum of the density on a bond between two like atoms of a non-metal or metalloid to those atoms.", "Electrons between the atoms, as in an electride, count as an atom's unless the density has a maximum there.", "The values leave out spin–orbit coupling."], "structure": {"cell": {"a": 13.967, "c": 6.036}, "sites": [["Ca", "18f", 0.0464, 0.2042, 0.2408], ["Ag", "18f", 0.0474, 0.4387, 0.3944], ["Au", "3a", 0, 0, 0], ["Au", "3b", 0, 0, 0.5]], "relaxed_in": "r²SCAN", "starting_structure": "a calculated one, made by putting other elements into a structure from the Materials Project or the Crystallography Open Database and relaxing it with the learned potential PET-OMat"}, "values": {"mean_charges_e": {"Ca": 1.38, "Ag": -0.97, "Au": -1.24}, "charges_of_unlike_sites_e": {"Au1": -1.27, "Au2": -1.21}, "mean_basin_volumes_Å3": {"Ca": 14.7, "Ag": 31.2, "Au": 32.3}}, "ground_state": {"method": "r²SCAN", "program": "our DFT code", "energy_above_hull_meV_per_atom": 42, "magnetic_order": "none"}, "run_times": {"this_property": ["Our DFT code, r²SCAN single point with Bader charges (14 atoms, 288 k-points): 15 s on 16 vCPUs (AMD EPYC)."]}}